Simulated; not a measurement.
{"property": "core-level binding energies and their shifts (XPS)", "surface": "bare bixbyite In₂O₃(111)", "species": "EtSH (ethanethiol), after a reaction on the surface. It is split into C2H5S (bonded to the surface's In) and H (bonded to the surface's O). Within the adsorbate 1 S–H bond opened.", "structure_from": "r²SCAN+rVV10 in our DFT code relaxed it, after a search with a learned potential. That search was for the whole adsorbate and met this product on the way, so other products may lie lower, and the barrier to it wasn't calculated. In that functional it lies at -2.48 eV from the clean slab and the free adsorbate.", "series": ["Core levels of the products of the adsorption of ethyl compounds, EtX, on bare bixbyite In₂O₃(111), changing the head group X", "Core levels of the products of the adsorption of EtSH on bare oxides, changing the oxide", "Core levels of the products of the adsorption of EtSH on bixbyite In₂O₃(111), changing how the surface is ended"], "slab": "The slab was cut from the bulk crystal, with 3 trilayers, of which the lowest is held. Its back is bare and relaxed. Here its cell has 72 O, 48 In, 2 C, S and 6 H in all, on 1.78 nm², which makes 0.56 of the added species per nm².", "definition": "A binding energy is the energy that takes one electron out of that atom's core shell, with the other electrons relaxed and the nuclei held, as in the main line of an X-ray photoelectron spectrum (XPS). It counts from the clean face's vacuum level, with the substrate's own lines held where they are on the clean face, as spectra are aligned in practice. A measured spectrum counts from the sample's Fermi level, and so lies several eV lower, so it's the distances between the lines here, the substrate's included, that compare with one. A shift is this line less the other, so that a positive one is a higher binding energy. Its initial-state part is the change in the depth of the shell's Kohn–Sham level without a hole, and its final-state part is the rest, which is negative where the hole is better screened. Satellites, multiplets and vibrations are left out.", "method": "Plane-wave PAW DFT in VASP 6.6.1, in r²SCAN, HSE06 and PBEsol, all on that one structure, with a cutoff of 450 eV, real-space projectors, Gaussian smearing of 0.05 eV, the Γ point, and the Coulomb kernel cut off across the vacuum. The PAW files are O, In_d, C, S_GW and H. Each energy is the difference of two self-consistent total energies, with and without the hole (ΔSCF). The hole is spherical and has no spin, and the rest of the core is frozen. The runs have no spin. The electron leaves the slab. Our own classical correction turns the thin slab, with a hole in every cell, into a thick solid with one hole. It treats the hole as a charge in a layered dielectric (after Komsa and Pasquarello, Phys. Rev. Lett. 110, 095505, 2013), whose permittivity is the slab's own answer to a field in r²SCAN. With a hole the bands' fillings are held, with few or no empty bands, so VASP's warnings of too few bands and of their order are expected. The energy is minimised until a step gains under 3 meV, or for at most 16 steps (twice, if those still gain over 30), in PBEsol from the ground state's orbitals, and then in each other functional from the last one's. That aims at the state which grows out of the ground state, though where the hole pulls an empty level down, electrons can drift into it. Charges are Bader's, from critic2, and count the hole's own. They're only a rough guide to a shift, since a hole makes its atom's basin swell, and the border between two atoms of one element moves easily. So a species' gain of Bader electrons overstates what the hole draws from the slab, most of all where its atom is bonded to the surface. A bond here is a distance within about 0.4 Å of the sum of two covalent radii.", "scale": "The calculation gives only differences, so each functional is made to match one measured line of each element, which no shift depends on: S 2p3/2 at 170.2 eV in H2S gas (as given by Jolly, 1980); C 1s at 290.84 eV in CH4 gas (as given by Wang and Chong, 2025); In 3d5/2 at 443.9 eV from the Fermi level in indium (as given by the X-Ray Data Booklet), with HSE06 made to match r²SCAN on InMe3 gas instead; O 1s at 539.9 eV in H2O gas (as given by Ozaki et al., 2016). ", "known_errors": "Our lab check was on OH, water and small molecules on oxides, half of them on TiO₂. r²SCAN missed 14 measured shifts between two lines of one element in one sample by 0.30 eV on average, or 11% of their mean size (HSE06 by 0.31 eV and PBEsol by 0.29 eV), and by 1.1 at most, and had the right sign in 14 of the 14 of 0.2 eV or more. It missed 4 distances between lines of unlike elements by 0.34 eV on average, or 0.16% (HSE06 by 0.26 eV and PBEsol by 0.53 eV), and by 0.5 at most. That met our own marks. It had no case like this one, with such a species on this sort of substrate, so these values' errors may be larger. The scale of In is set in a metallic crystal, and carries over to other materials less well. On such scales r²SCAN's binding energies of gases were off from measurements by -0.1 to +0.1 eV for Sn, -1.2 to -0.3 eV for Ti, -1.1 to -0.3 eV for Cr, +0.3 to +0.4 eV for Fe and +0.2 to +0.9 eV for Co (at most 0.3%), and no other element was tested. A distance between such a line and another element's has that error too, and shifts between like compounds should be surer. On the molecules by which we chose the PAW files, r²SCAN's shifts differed on average from those of all-electron PySCF, whose whole core relaxes, by 0.29 eV for S (6%; 6 molecules; 0.05 eV in the final-state part alone), 0.05 eV for C (1%; 10 molecules; 0.03 eV in the final-state part alone), 0.04 eV for In (2%; 3 molecules; 0.08 eV in the final-state part alone) and 0.03 eV for O (2%; 8 molecules; 0.05 eV in the final-state part alone). In tests on a few insulators and semiconductors, a line moved by 0.03 eV on average and 0.16 at most with the holes twice as far apart, at the same coverage (21 holes, in PBEsol); by 0.03 eV on average and 0.10 at most with a thicker slab (9 holes, in PBEsol); by 0.01 eV on average and 0.08 at most with a finer k-mesh (15 holes, in PBEsol); by 0.03 eV on average and 0.13 at most with a cutoff of 600 eV and exact projectors (9 holes, in r²SCAN). Between our thin slabs of one compound, the distance of the substrate's own lines from each other varies by up to about 0.4 eV (0.7 in SrTiO₃). No shift of a surface species from a free molecule was checked against measurements, and such a one also has the error of the face's vacuum level. The lines are for this coverage, and include the field of the species in the other cells. In three PBEsol tests outside metals, a quarter of the coverage moved a line by 0.14 to 0.37 eV, or 14 to 27% of the species' change to the vacuum level. A line also depends on its structure: bonds 0.02 Å shorter moved one molecule's Hf 4f by 0.22 eV.", "substrate": {"about": "Its own lines are of a hole on one atom near the clean slab's middle, which is only 4 Å under its outermost atoms, moved by their initial-state shifts to the mean of that element's atoms there.", "binding_energy_eV": {"In 3d5/2": {"r²SCAN": 449.37, "HSE06": 449.38, "PBEsol": 449.3}, "O 1s": {"r²SCAN": 534.94, "HSE06": 534.9, "PBEsol": 535.11}}, "standard_deviation_of_those_atoms'_levels_in_r²SCAN_eV": {"In": 0.1, "O": 0.14}, "electronic_permittivity_in_the_slab's_middle_in_r²SCAN": 4.5, "change_of_the_vacuum_level_from_the_clean_face's_in_r²SCAN_eV": -0.42}, "lines": [{"line": "S 2p3/2", "atom": "S1", "which_is": "S in C2H5S, bonded to C, and to 2 In of the surface", "atoms_like_it_with_itself": 1, "bond_lengths_ang": {"C": [1.84], "surface In": [2.65, 2.69]}, "height_over_the_clean_face's_outermost_heavy_atom_ang": 0.9, "binding_energy_eV": {"r²SCAN": 167.03, "HSE06": 167.04, "PBEsol": 167.17}, "shifts": [{"from": "free EtSH's S bonded to H and C", "eV": {"r²SCAN": -2.14, "HSE06": -2.15, "PBEsol": -2.05}, "initial-state_part_in_r²SCAN_eV": 0.27, "final-state_part_in_r²SCAN_eV": -2.41}], "in_r²SCAN": {"bader_charge_without_and_with_the_hole_e": [-0.56, -0.34], "species'_gain_of_bader_electrons_with_the_hole": 0.4, "correction_for_the_hole's_images_already_included_eV": 1.87}}, {"line": "C 1s", "atom": "C2", "which_is": "C in C2H5S, bonded to 2 H, C and S", "atoms_like_it_with_itself": 1, "bond_lengths_ang": {"H": [1.09, 1.09], "C": [1.52], "S": [1.84]}, "height_over_the_clean_face's_outermost_heavy_atom_ang": 2.3, "binding_energy_eV": {"r²SCAN": 290.51, "HSE06": 290.52, "PBEsol": 290.51}, "shifts": [{"from": "free EtSH's C bonded to 2 H, C and S", "eV": {"r²SCAN": -1.03, "HSE06": -1.04, "PBEsol": -1.07}, "initial-state_part_in_r²SCAN_eV": 0.46, "final-state_part_in_r²SCAN_eV": -1.49}], "in_r²SCAN": {"bader_charge_without_and_with_the_hole_e": [-0.08, -1.05], "species'_gain_of_bader_electrons_with_the_hole": 0.24, "correction_for_the_hole's_images_already_included_eV": 2.02}}, {"line": "C 1s", "atom": "C3", "which_is": "C in C2H5S, bonded to 3 H and C", "atoms_like_it_with_itself": 1, "bond_lengths_ang": {"H": [1.09, 1.09, 1.09], "C": [1.52]}, "height_over_the_clean_face's_outermost_heavy_atom_ang": 2.9, "binding_energy_eV": {"r²SCAN": 290.11, "HSE06": 290.1, "PBEsol": 290.1}, "shifts": [{"from": "free EtSH's C bonded to 3 H and C", "eV": {"r²SCAN": -0.8, "HSE06": -0.81, "PBEsol": -0.82}, "initial-state_part_in_r²SCAN_eV": 0.39, "final-state_part_in_r²SCAN_eV": -1.19}], "in_r²SCAN": {"bader_charge_without_and_with_the_hole_e": [0.1, -1.1], "species'_gain_of_bader_electrons_with_the_hole": 0.18, "correction_for_the_hole's_images_already_included_eV": 2.13}}, {"line": "In 3d5/2", "atom": "In4", "which_is": "surface In bonded to 5 O, and to S of the species", "atoms_like_it_with_itself": 2, "bond_lengths_ang": {"O": [2.13, 2.17, 2.17, 2.2, 2.33], "species S": [2.65]}, "height_over_the_clean_face's_outermost_heavy_atom_ang": -0.8, "binding_energy_eV": {"r²SCAN": 449.41, "HSE06": 449.41, "PBEsol": 449.35}, "shifts": [{"from": "the substrate's own line", "eV": {"r²SCAN": 0.04, "HSE06": 0.02, "PBEsol": 0.05}, "initial-state_part_in_r²SCAN_eV": 0.01, "final-state_part_in_r²SCAN_eV": 0.03}], "in_r²SCAN": {"bader_charge_without_and_with_the_hole_e": [1.85, 2.24], "range_of_the_like_atoms'_initial-state_shifts_from_this_one_eV": [0.0, 0.06], "correction_for_the_hole's_images_already_included_eV": 1.71}}, {"line": "O 1s", "atom": "O5", "which_is": "surface O bonded to H and 3 In", "atoms_like_it_with_itself": 1, "bond_lengths_ang": {"H": [0.96], "In": [2.28, 2.31, 2.33]}, "height_over_the_clean_face's_outermost_heavy_atom_ang": 0.1, "binding_energy_eV": {"r²SCAN": 537.0, "HSE06": 536.93, "PBEsol": 537.0}, "shifts": [{"from": "the substrate's own line", "eV": {"r²SCAN": 2.06, "HSE06": 2.03, "PBEsol": 1.9}, "initial-state_part_in_r²SCAN_eV": 0.94, "final-state_part_in_r²SCAN_eV": 1.12}], "in_r²SCAN": {"bader_charge_without_and_with_the_hole_e": [-1.32, null], "correction_for_the_hole's_images_already_included_eV": 1.76}}], "agreement_of_the_functionals": {"shifts_whose_sign_they_agree_on": 4, "shifts_whose_sign_they_disagree_on": 0, "other_shifts_within_0.1_eV_of_zero_in_one_or_more": 1, "their_mean_span": "0.07 eV, or 6% of the shifts' mean size"}, "clean_face's_top_atoms'_binding_energies_in_r²SCAN_eV": ["O bonded to 3 In, 0.0 Å deep: 534.11", "In bonded to 6 O, 0.8 Å deep: 448.85", "In bonded to 6 O, 1.1 Å deep: 449.18", "In bonded to 5 O, 0.9 Å deep: 449.55", "O bonded to 4 In, 1.8 Å deep: 534.76", "O bonded to 3 In, 0.4 Å deep: 534.51", "O bonded to 3 In, 0.5 Å deep: 534.94"], "structure": {"about": "In Å, with z along the outward normal. The atoms with lines are numbered, and the rest of the species and the slab's nearest atoms follow.", "cell_ang": [[14.324, 0.0, 0.0], [-7.162, 12.405, 0.0], [0.0, 0.0, 22.0]], "atoms": ["S1 0.00 0.00 0.00", "C2 0.00 1.24 1.35", "C3 1.38 1.44 1.94", "In4 1.84 0.84 -1.72", "O5 3.60 -0.36 -0.78", "H 1.33 2.13 2.79", "H 1.79 0.50 2.30", "H 2.06 1.88 1.20", "H -0.70 0.87 2.10", "H -0.40 2.18 0.96", "H 3.63 -0.48 0.17", "O 0.05 1.46 -2.70", "O 1.71 -1.08 -2.72", "O 1.85 2.94 -1.20", "O 3.60 1.51 -2.86", "In 5.34 0.68 -1.80", "In 3.49 -2.25 -2.11", "In -1.81 0.69 -1.86", "O 5.21 -1.20 -2.97", "O -2.02 2.82 -1.36", "In -0.07 3.55 -1.82", "O -1.50 -1.55 -2.39", "In 3.74 3.60 -1.97", "O 6.99 -0.39 -0.94", "O 5.06 -3.43 -1.28", "In 0.24 -2.66 -2.22", "O 5.36 2.63 -0.91"]}, "run_times": ["the ground state of a slab in VASP, in PBEsol and then r²SCAN and then HSE06, with its answer to a field (129 atoms): 4,150 s on 16 vCPUs (AMD EPYC).", "a core hole of a slab in VASP, in PBEsol and then r²SCAN and then HSE06, 5 runs (129 atoms): 1,887 to 3,449 s each on 16 vCPUs (AMD EPYC)."]}